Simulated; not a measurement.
{"formula": "HfTiGe2Sb2", "space_group": "P4mm", "property": "plasma frequency and Fermi velocity", "method": {"name": "r²SCAN", "program": "The DFT code and BoltzTraP2 26.3.1", "known_error": "In our tests on 28 metals, its plasma frequencies missed the measured ones by 13% in the median and were mostly too high, most of all in the magnets Fe and FeSn, at 1.7 and 2.6 times the measured."}, "notes": ["BoltzTraP2 interpolated the bands from 405 irreducible k-points. The sums over the Fermi surface are at 300 K, without spin–orbit coupling. The plasma frequency is Drude's, unscreened. All electrons are taken to have one mean free path λ, which isn't calculated. Correlations that make electrons heavier are left out."], "structure": {"cell": {"a": 3.751, "c": 8.426}, "sites": [["Hf", "1a", 0, 0, 0], ["Ti", "1b", 0.5, 0.5, 0.4952], ["Ge", "2c", 0.5, 0, 0.2553], ["Sb", "1a", 0, 0, 0.6251], ["Sb", "1b", 0.5, 0.5, 0.8527]], "relaxed_in": "r²SCAN", "starting_structure": "a calculated one from the Open Quantum Materials Database"}, "values": {"plasma_frequency_eV": 4.19, "rms_fermi_velocity_1e5_m_per_s": 6.1, "resistivity_times_mean_free_path_1e-16_ohm_m2": 18.1, "lowest_plasma_frequency_eV": 2.43, "highest_plasma_frequency_eV": 4.83, "resistivity_times_mean_free_path_along_best_axis_1e-16_ohm_m2": 13.8, "resistivity_times_mean_free_path_along_worst_axis_1e-16_ohm_m2": 49.6}, "ground_state": {"method": "r²SCAN", "program": "dft", "energy_above_hull_meV_per_atom": 17, "magnetic_order": "none"}, "notes_on_the_results": {"notes": ["The plasma frequency is 4.83 eV in the ab plane and 2.43 along c, with a root mean square of 4.19. On their own k-mesh, these sums have 0.36 states per eV and atom at the Fermi level.", "The resistivity times λ is 13.8 × 10⁻¹⁶ Ω m² in the ab plane and 49.6 along c, with a harmonic mean of 18.1."]}, "run_times": {"this_property": ["r²SCAN single point with band energies, 2 runs (6 atoms, 384 k-points): 17 s (bands at 72 k-points) and 24 s (bands at 168 k-points) on 4 vCPUs (AMD EPYC).", "r²SCAN single point with band energies, 3 runs (6 atoms, 384 k-points): from 12 s (bands at 405 k-points) to 16 s (bands at 320 k-points) on 16 vCPUs (AMD EPYC), summing to 43 s.", "BoltzTraP2, band interpolation and Boltzmann transport, 3 runs (6 atoms, 4 bands): from 4 s (72 irreducible k-points) to 5 s (405 irreducible k-points) on 4 vCPUs (AMD EPYC), summing to 13 s.", "Together these used 15 vCPU-minutes."]}}